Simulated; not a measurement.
{"formula": "La2MgMoO6", "space_group": "P-1", "property": "Bader charges", "method": {"name": "r²SCAN+U (U = 2.7 eV on Mo), with Bader's analysis of the density", "program": "our DFT code", "known_error": "In our tests on over 100 crystals, our DFT code's and VASP's mean charges of an element differed by 0.01 e in the median, and by about 0.3 e at most, in perchlorates, where our DFT code's match a calculation with all the electrons."}, "notes": ["A Bader charge is not an oxidation state: in a salt it's usually smaller, and in an alloy it also counts how the atoms share the space.", "Our own script averages the atoms' charges, and gives any maximum of the density on a bond between two like atoms of a non-metal or metalloid to those atoms.", "The remaining notes are on the crystal's structure and ground state.", "The gap in r²SCAN+U may be too narrow, but a U on Mo or W can also open a gap in a crystal that is really a metal.", "r²SCAN+U can choose the wrong magnetic order, or give one to a crystal that really has none.", "With a U, an order of the d orbitals can distort a crystal far more than it really does."], "caution": "The crystal's structure or ground state is in some doubt; see the notes after the results.", "values": {"mean_charges_e": {"La": 2.13, "Mg": 1.76, "Mo": 2.3, "O": -1.39}, "mean_basin_volumes_Å3": {"La": 18.0, "Mg": 4.4, "Mo": 10.1, "O": 12.7}}, "structure": {"cell": {"a": 5.598, "b": 5.604, "c": 5.607, "alpha": 119.79, "beta": 118.8, "gamma": 90.17}, "sites": [["La", "2i", 0.2357, 0.7377, 0.4898], ["Mg", "1a", 0, 0, 0], ["Mo", "1e", 0.5, 0.5, 0], ["O", "2i", 0.1912, 0.3008, 0.9862], ["O", "2i", 0.1987, 0.3063, 0.4966], ["O", "2i", 0.3488, 0.8392, 0.0887]], "relaxed_in": "r²SCAN+U (U = 2.7 eV on Mo)", "starting_structure": "a calculated one from the Materials Project"}, "ground_state": {"method": "r²SCAN+U", "program": "our DFT code", "energy_above_hull_meV_per_atom": 0, "magnetic_order": "antiferromagnetic"}, "notes_on_the_results": {"notes": ["The remaining notes are on the crystal's structure and ground state.", "The crystal's relaxation began in space group R-3 with 10 atoms in the primitive cell, and didn't keep that symmetry.", "Learned potentials relaxed some other structures of this formula and put them higher, and DFT didn't calculate them, so one may still be lower."]}, "run_times": {"this_property": ["Our DFT code, r²SCAN+U single point with Bader charges (20 atoms, 196 k-points, spin-polarised): 80 s on 16 vCPUs (AMD EPYC)."]}}